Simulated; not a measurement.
{"formula": "Y5Mo2O12", "space_group": "Pmn2_1", "property": "lattice thermal conductivity", "of": {"temperature_K": 300}, "method": {"name": "the phonons' Boltzmann equation with three-phonon, four-phonon and isotope scattering but none by spins, and wave-like tunnelling between branches, on forces from r²SCAN+U", "program": "The DFT code, phono3py 4.13 and FourPhonon 1.3, with our own scripts for the force constants", "known_error": "In our test of r²SCAN near 300 K on 44 crystals that are bonded in three dimensions, it lay typically 13% above single crystals' measured values and 50% above polycrystals', and one in ten was off by a factor of 2. None of those was a metal or a magnet, or held hydrogen."}, "notes": ["The crystal is taken as perfectly ordered, and any mixing of its elements on one kind of site, as in a solid solution, would usually lower the conductivity, and greatly if their masses differ widely.", "The conductivity is a mean over directions, for the perfect lattice as it is at 0 K, whether or not that survives to this temperature.", "The force constants were fitted to the forces in 66 randomly displaced supercells, with Born charges found by perturbation theory with PBEsol+U, on the crystal as relaxed in that, with a U of 4.38 eV on Mo.", "The forces are those of the antiferromagnetic state that was calculated, at 0 K. Heat that the spins carry is left out, and so is their scattering of phonons. That scattering would lower the lattice's part, above all where the spins are disordered. In our test at 300 K, MnF₂, MnO and MnTe, and NiO and Fe₂O₃ with a U, came out at 0.7 to 1.4 times their measured conductivities, but Cr₂O₃ at 3.4 times.", "The strongest bonds set the cubic forces' share, which says little of a loosely held atom.", "The carriers' medians are weighted by the heat that each mode carries, and that of the free path needn't be the product of the other two. These medians follow whichever modes still carry the heat, so more scattering can raise them.", "Branches are counted from the lowest at each wavevector.", "The phonons' mesh has 147 wavevectors, and a listed mode's share of the heat is that of all its equivalent wavevectors together. The modes nearest Γ also stand for the longer waves that the mesh misses, so their shares, and those of the lowest frequencies, depend on the mesh.", "Tunnelling between branches is in the conductivity, and is left out of the shares of the heat and of the medians.", "An element's sites are numbered in the order in which the structure lists them.", "The heat capacity and the diffusivity too are the vibrations' alone.", "Wavevectors q are in the reciprocal axes of the conventional cell.", "The remaining notes are on the crystal's structure and ground state.", "The gap in r²SCAN+U may be too narrow, but a U on Mo or W can also open a gap in a crystal that is really a metal.", "r²SCAN+U can choose the wrong magnetic order, or give one to a crystal that really has none.", "With a U, an order of the d orbitals can distort a crystal far more than it really does."], "caution": "Some of these results are doubtful; see the notes after them.", "values": {"conductivity_W_per_m_K": 4.2, "conductivity_by_axis_W_per_m_K": {"a": 4.6, "b": 4.5, "c": 3.5}, "isotopically_pure_conductivity_W_per_m_K": 4.2, "conductivity_in_100_nm_grains_W_per_m_K": 2.7, "conductivity_by_axis_within_one_100_nm_grain_W_per_m_K": {"a": 2.8, "b": 2.4, "c": 2.9}, "frequency_below_which_heat_is_carried_in_100_nm_grains_cm-1": {"50%": 77, "90%": 240}, "percent_of_heat_by_the_lowest_three_branches_in_100_nm_grains": 50, "lattice_thermal_diffusivity_mm2_per_s": 1.7, "isochoric_heat_capacity_MJ_per_m3_K": 2.45, "heat_carriers": {"median_free_path_nm": 58, "median_speed_km_per_s": 3.5, "median_lifetime_ps": 14, "percent_of_heat_capacity_that_carries_half_the_heat": 0.26}, "frequency_below_which_heat_is_carried_cm-1": {"50%": 58, "90%": 150}, "percent_of_heat_by_frequency_cm-1": {"0 to 50": 45, "50 to 100": 36, "100 to 150": 9, "150 to 200": 3, "200 to 250": 2, "250 to 300": 1, "300 to 350": 1, "over 350": 4}, "percent_of_heat_by_branch": {"1": 16, "2": 39, "3": 8, "4": 8, "5": 11, "6": 1, "7 to 114": 18}, "modes_that_carry_the_most_heat": [{"branch": 2, "at": "q = (0, 1/7, 0)", "equivalent_wavevectors": 2, "frequency_cm-1": 25, "speed_km_per_s": 3.8, "lifetime_ps": 200, "percent_of_heat": 11.6}, {"branch": 2, "at": "q = (1/3, 0, 0)", "equivalent_wavevectors": 2, "frequency_cm-1": 37, "speed_km_per_s": 3.8, "lifetime_ps": 72, "percent_of_heat": 7.5}, {"branch": 5, "at": "q = (1/3, 1/7, 0)", "equivalent_wavevectors": 4, "frequency_cm-1": 81, "speed_km_per_s": 6.5, "lifetime_ps": 14, "percent_of_heat": 6.7}, {"branch": 4, "at": "q = (1/3, 0, 0)", "equivalent_wavevectors": 2, "frequency_cm-1": 67, "speed_km_per_s": 6.2, "lifetime_ps": 16, "percent_of_heat": 4.5}, {"branch": 2, "at": "q = (0, 1/7, 1/7)", "equivalent_wavevectors": 4, "frequency_cm-1": 38, "speed_km_per_s": 3.5, "lifetime_ps": 27, "percent_of_heat": 3.2}, {"branch": 3, "at": "q = (0, 1/7, 0)", "equivalent_wavevectors": 2, "frequency_cm-1": 45, "speed_km_per_s": 6.8, "lifetime_ps": 17, "percent_of_heat": 3.2}, {"branch": 1, "at": "q = (1/3, 0, 1/7)", "equivalent_wavevectors": 4, "frequency_cm-1": 45, "speed_km_per_s": 3.4, "lifetime_ps": 20, "percent_of_heat": 2.5}, {"branch": 2, "at": "q = (0, 0, 1/7)", "equivalent_wavevectors": 2, "frequency_cm-1": 28, "speed_km_per_s": 3.5, "lifetime_ps": 33, "percent_of_heat": 2.4}], "heat_capacity_weighted_anharmonic_linewidth_percent_of_frequency": 2.6, "cubic_forces_at_classical_thermal_displacements_percent_of_harmonic": 16, "four_phonon_percent_of_heat_carrying_phonons_scattering": 7, "tunnelling_percent_of_conductivity": 15}, "structure": {"cell": {"a": 11.67, "b": 7.472, "c": 5.772}, "sites": [["Y", "2a", 0, 0.1232, 0], ["Y", "4b", 0.1876, 0.3544, 0.4943], ["Y", "4b", 0.1947, 0.8887, 0.5014], ["Mo", "2a", 0, 0.621, 0.7604], ["Mo", "2a", 0, 0.6279, 0.209], ["O", "2a", 0, 0.4242, 0.9853], ["O", "2a", 0, 0.4377, 0.4829], ["O", "2a", 0, 0.8044, 0.4912], ["O", "2a", 0, 0.8278, 0.9914], ["O", "4b", 0.1531, 0.1207, 0.2496], ["O", "4b", 0.1565, 0.1249, 0.7465], ["O", "4b", 0.1591, 0.6253, 0.2508], ["O", "4b", 0.1685, 0.6265, 0.732]], "relaxed_in": "r²SCAN+U (U = 2.7 eV on Mo)", "starting_structure": "a calculated one from the Open Quantum Materials Database"}, "ground_state": {"method": "r²SCAN+U", "program": "dft", "energy_above_hull_meV_per_atom": 0, "magnetic_order": "antiferromagnetic"}, "notes_on_the_results": {"notes": ["Those differ slightly, which adds to the error of any difference between the runs, and can by itself fail a check.", "The conductivity would be 7% higher without four-phonon scattering, and unchanged in the relaxation-time approximation.", "Our own correction for the longest sound waves, which phono3py's mesh samples poorly, gives 18% of the conductivity.", "The grains' walls are taken to scatter every phonon. The conductivity in grains includes 0.62 W/(m K) of tunnelling, which was calculated again with the walls' scattering added to the modes' widths. The values by axis within one grain include tunnelling.", "Tunnelling isn't calculated again for the mean values without four-phonon scattering and with one isotope of each element, but is held at 0.62 W/(m K).", "By the fitted force constants, the lowest optical mode at Γ is 75 cm⁻¹, moving the atoms mostly along c, with 72% of its kinetic energy on Mo (36% on Mo1 and 36% on Mo2) and 26% on O; and the lowest mode of the waves that double the cell, at q = (1/2, 0, 0), is 46 cm⁻¹, moving the atoms mostly along c, with 43% of its kinetic energy on Y (19% on Y3 and 17% on Y2), 33% on Mo (17% on Mo1 and 16% on Mo2) and 24% on O. A mode can be low because its atoms are heavy, so these shares needn't show which atom is held most loosely.", "A separate calculation of its harmonic spectrum, by frozen waves, found no imaginary mode at its own wavevectors.", "The remaining notes are on the crystal's structure and ground state.", "The crystal's relaxation began in space group Pmmn with 38 atoms in the primitive cell, and didn't keep that symmetry.", "A U works against bonds between atoms of Mo or W, and favours moments in their place: in our tests with r²SCAN, it removed the pairs of MoO₂'s measured structure, and took the real La₂Mo₂O₇ from 9 to 67 meV per atom above the hull. Here such atoms have moments and lie near enough to bond, so those moments, the structure and any gap may be false."]}, "run_times": {"this_property": ["Drawing of randomly displaced supercells: 7 s on 4 vCPUs (AMD EPYC).", "r²SCAN+U single point, 71 runs (spin-polarised): from 76 s (114 atoms, 6 k-points) to 13 min (190 atoms, 12 k-points) on 16 vCPUs, summing to 4.3 h.", "r²SCAN+U single point, 3 runs (6 k-points, spin-polarised): from 7.2 min (114 atoms) to 51 min (190 atoms) on 16 vCPUs (AMD EPYC), summing to 72 min.", "PBEsol+U single point, 2 runs (38 atoms, 16 k-points, spin-polarised): 40 to 54 s each on 4 vCPUs (AMD EPYC).", "PBEsol+U single point (38 atoms, 80 k-points, spin-polarised): 49 s on 16 vCPUs (AMD EPYC).", "PBEsol+U search for the lowest filling of the orbitals (38 atoms, 8 k-points, spin-polarised, light settings): 3.5 min on 4 vCPUs (AMD EPYC).", "PBEsol+U relaxation (38 atoms, 16 k-points, spin-polarised, 9 steps): 73 s on 16 vCPUs (AMD EPYC).", "PBEsol+U single point with band energies, 5 runs (38 atoms, 80 k-points, spin-polarised): from 54 s (bands at 10 k-points) to 2.0 min (bands at 76 k-points) on 16 vCPUs (AMD EPYC), summing to 6.7 min.", "PBEsol+U DFPT permittivity and Born charges with their ground state (38 atoms, 36 k-points, further k-points of its own for the field's response, spin-polarised): 4.0 min on 16 vCPUs (AMD EPYC).", "phono3py and FourPhonon, phonon Boltzmann transport with three-phonon scattering and randomly sampled four-phonon processes, after a fit of force constants to given forces (38 atoms, 147 three-phonon q-points): 19 min on 16 vCPUs (AMD EPYC).", "Together these used 97 vCPU-hours."]}}